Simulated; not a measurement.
{"formula": "ScZrCd6", "space_group": "P-6m2", "property": "electric field gradients and quadrupole couplings", "method": {"name": "r²SCAN", "program": "dft", "known_error": "In our tests on 74 crystals, 83 quadrupole couplings of various elements lay typically 10% from the measured ones, and within 25% four times in five, though small ones can be far off."}, "notes": ["The gradients are for atoms at rest. Vzz is the tensor's principal value of largest size. A coupling is the size of eQVzz/h, for the isotope's tabulated quadrupole moment Q (Stone, IAEA, INDC(NDS)-0833, 2021). A site's number counts its element's sites in the structure's order."], "caution": "Some of these results are doubtful; see the notes after them.", "structure": {"cell": {"a": 6.314, "c": 4.858}, "sites": [["Sc", "1a", 0, 0, 0], ["Zr", "1d", "1/3", "2/3", 0.5], ["Cd", "3j", 0.5006, 0.4994, 0], ["Cd", "3k", 0.8334, 0.1666, 0.5]], "relaxed_in": "r²SCAN", "starting_structure": "a guess, made by putting other elements into another crystal's structure, and relaxing or resizing it with learned potentials"}, "values": {"sites": {"Sc": {"Vzz_1e21_V_per_m2": 0.8, "asymmetry": 0.07, "Vzz_axis": "along c", "isotope": "45Sc", "quadrupole_coupling_size_MHz": 4.27, "highest_NQR_line_MHz": 0.915}, "Zr": {"Vzz_1e21_V_per_m2": 4.84, "asymmetry": 0.03, "isotope": "91Zr", "quadrupole_coupling_size_MHz": 20.6, "highest_NQR_line_MHz": 6.18}, "Cd1": {"Vzz_1e21_V_per_m2": 5.97, "asymmetry": 0.11}, "Cd2": {"Vzz_1e21_V_per_m2": -8.72, "asymmetry": 0.75}}}, "ground_state": {"method": "r²SCAN", "program": "dft", "energy_above_hull_meV_per_atom": 3, "magnetic_order": "none"}, "notes_on_the_results": {"notes": ["At Zr, Cd1 and Cd2, a coarser mesh of k-points may change the gradient by up to a quarter, or by 0.04 × 10²¹ V/m² where it is small.", "The remaining notes are on the crystal's structure and ground state.", "The crystal's relaxation began in space group Amm2 with 8 atoms in the primitive cell, and ended within 0.03 Å of the higher symmetry of space group P-6m2."]}, "run_times": {"this_property": ["r²SCAN single point with electric field gradients, 2 runs (8 atoms): 20 s (1,100 k-points) and 54 s (2,430 k-points) on 16 vCPUs (Intel Xeon)."]}}